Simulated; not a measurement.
{"molecule": "B(CH2tBu)Cl2", "what": "The cross section and rate for the ionisation of dichloro(neopentyl)borane by electrons, with its polarisability, in the gas", "formula": "C5H11BCl2", "ligands": {"CH2tBu": "neopentyl"}, "about": "Each species is calculated as one molecule in vacuum, in its lowest form found. Molecules are chosen to fill series, and some have never been made.", "series": ["The ions of M(CH2tBu)Cl2, in the gas", "The ions of BCl2X, in the gas"], "method": {"structure": "The lowest form found of the neutral, a singlet, from starts that the learned potential OrbMol-v2 proposed. It was relaxed in ωB97X-D3(BJ), in PySCF.", "cross_section": "The binary-encounter-Bethe (BEB) model of Kim and Rudd (Phys. Rev. A 50, 3954), a formula with no fitted constant, on the binding and kinetic energies of Hartree–Fock orbitals from PySCF 2.15.1. Those are in def2-TZVP. The level with the largest share (97%) of the orbital that ωB97X-D3(BJ)'s ion lacks is moved to ωB97M-V's vertical ionisation energy, as is any that lies above that, and the others keep Hartree–Fock's energies, which are often too deep. The rates depend strongly on those levels, so they're rougher than the peak. It's the total over all the ions that a collision gives, but leaves out excitation followed by autoionisation. Orbitals of like energies are listed together. Atoms beyond Ne have that basis uncontracted, and SBKJC core potentials, after Huo and Kim (Chem. Phys. Lett. 319, 576). Ionisation from those cores is left out.", "on_G₀W₀'s_levels": "The same sum, on ωB97X-D3(BJ)'s orbitals in that basis, with their binding energies from PySCF's G₀W₀ (density-fitted, by analytic continuation), and with no level moved. Each estimates a band of the photoelectron spectrum, without spin–orbit coupling, though beyond about 20 eV a real band often breaks up into satellites. Levels that DFT puts deeper than 40 eV only keep DFT's energies, and are marked so. A level's make-up is Löwdin's, in the free atoms' orbitals.", "dipole_and_polarisability": "ωB97M-V without its VV10 term, in PySCF, with all electrons in x2c-TZVPPall and diffuse functions. The polarisability is the electronic part alone, from the dipole in small static fields."}, "checks_against_measurements": ["On 13 measured peak cross sections of main-group molecules (etchants, CO2 and halides of Si, Ga, Ge and Sn), BEB on Hartree–Fock's levels is off by a mean of 1.54 Å² (20.6%), and it misses the limits that were set beforehand (20% in values, 50% in their differences, and 85% of those with the right sign). Its mean signed error is -9.8%, and its largest is 3.71 Å². Its differences between related molecules are 38% off, and 10 of the 11 that are clearly not zero have the right sign. On those 13, BEB on G₀W₀'s levels is off by 22.7%, and misses the limits too. On 7 more (alcohols, oxides of nitrogen and C2H2), which are too few to judge, the two are off by 12.5% and 20.6%, or 16.1% and 19.5% with a rough value for SiMe4.", "The rates, and the cross sections away from the peak, aren't checked.", "On 240 measured photoelectron bands up to 20 eV, of 50 small closed-shell molecules with no metal (matched in order), G₀W₀ is off by a mean of 0.24 eV (1.6%) and at most 1.0 eV, which passes the limit of 3% that was set beforehand. On 58 measured first bands of closed shells, many with heavy atoms, G₀W₀ is off by a mean of 0.15 eV (1.3%) and at most 0.5 eV, which passes the limit of 3% that was set beforehand. Radicals' aren't checked.", "On 16 measured polarisabilities (of hydrides, halides, three metallocenes and OsO4), ωB97M-V is off by a mean of 0.31 Å³ (3.6%), which passes the limit of 6% that was set beforehand, as do its trends. It had no case like this one, so this counts as unchecked."], "vertical_ionisation_energy_eV": {"ωB97M-V": 10.71, "PBE0-D3(BJ)": 10.31, "r²SCAN-D4": 10.0, "B2GP-PLYP-D3(BJ)": 10.61, "CCSD(T)": 10.85}, "Hartree–Fock_orbitals_[binding_eV,kinetic_eV,electrons]": [[11.8, 33.2, 2, "moved to the ionisation energy"], [12.1, 26.9, 2], [12.6, 24.5, 2], [12.6, 33.4, 4], [13.2, 29.9, 2], [13.9, 22.9, 2], [14.0, 28.2, 4], [14.3, 27.1, 2], [14.8, 26.7, 2], [15.4, 25.4, 2], [15.9, 24.9, 2], [16.5, 25.8, 2], [17.1, 24.4, 4], [18.3, 27.7, 2], [20.3, 34.9, 2], [25.5, 34.6, 6], [29.8, 15.6, 2], [30.2, 32.5, 2], [31.1, 17.6, 2], [209.7, 296.8, 2], [305.5, 435.9, 10]], "BEB_cross_section_Å²": {"12 eV": 0.142, "15 eV": 1.67, "20 eV": 6.26, "30 eV": 13.2, "50 eV": 19.1, "70 eV": 20.4, "100 eV": 19.8, "200 eV": 15.6, "500 eV": 9.1, "1000 eV": 5.5}, "its_peak": {"eV": 74, "Å²": 20.4}, "BEB_rate_coefficient_for_Maxwellian_electrons_m³_per_s": {"kT = 2 eV": {"value": 2.4e-16, "with_the_methods'_highest_and_lowest_ionisation_energies": [2.3e-16, 2.8e-16]}, "kT = 3 eV": {"value": 2.6e-15, "with_the_methods'_highest_and_lowest_ionisation_energies": [2.6e-15, 2.9e-15]}, "kT = 5 eV": {"value": 2.1e-14, "with_the_methods'_highest_and_lowest_ionisation_energies": [2.1e-14, 2.2e-14]}, "kT = 10 eV": {"value": 1.3e-13, "with_the_methods'_highest_and_lowest_ionisation_energies": [1.3e-13, 1.3e-13]}}, "on_G₀W₀'s_levels": {"G₀W₀_levels_[binding_eV,kinetic_eV,electrons,make-up]": [[11.0, 33.8, 2, "46% C 2p, 40% Cl 3p"], [11.5, 27.3, 2, "87% Cl 3p"], [11.8, 33.7, 4, "64% C 2p"], [11.9, 25.7, 2, "88% Cl 3p"], [12.4, 30.7, 2, "52% C 2p, 25% Cl 3p"], [13.2, 28.8, 4, "51% C 2p, 38% H 1s"], [13.3, 25.4, 4, "46% Cl 3p, 26% C 2p"], [14.0, 27.1, 2, "44% C 2p, 26% H 1s"], [14.4, 25.7, 2, "51% C 2p, 24% H 1s"], [14.9, 25.3, 2, "37% C 2p, 34% Cl 3p"], [15.4, 26.3, 2, "53% C 2p"], [15.9, 24.8, 4, "60% C 2p, 24% H 1s"], [16.9, 28.2, 2, "43% Cl 3p"], [18.2, 35.6, 2, "39% C 2p, 25% C 2s"], [22.4, 35.3, 6, "46% C 2s, 29% H 1s"], [25.3, 15.7, 2, "79% Cl 3s, 20% B 2p"], [25.9, 33.9, 2, "60% C 2s"], [26.3, 17.2, 2, "66% Cl 3s"], [189.0, 296.4, 2, "99% B 1s", "DFT's"], [279.5, 435.5, 10, "99% C 1s", "DFT's"]], "BEB_cross_section_Å²": {"12 eV": 0.191, "15 eV": 2.46, "20 eV": 7.87, "30 eV": 15.6, "50 eV": 21.7, "70 eV": 22.9, "100 eV": 22.1, "200 eV": 17.2, "500 eV": 9.94, "1000 eV": 5.98}, "its_peak": {"eV": 72, "Å²": 22.9}, "BEB_rate_coefficient_for_Maxwellian_electrons_m³_per_s": {"kT = 2 eV": 3.3e-16, "kT = 3 eV": 3.5e-15, "kT = 5 eV": 2.7e-14, "kT = 10 eV": 1.5e-13}, "agreement": "Its first level, at 11.05 eV, is 3% above ωB97M-V's vertical ionisation energy. Its peak is 12% above that on Hartree–Fock's levels, and its rate at kT = 3 eV is 32% above theirs."}, "in_ωB97M-V": {"dipole_moment_D": 1.59, "mean_polarisability_Å³": 15.4}, "atoms_in_ωB97X-D3(BJ)_Å": "B 0.000 0.000 0.000; C -1.347 -3.136 1.985; C -1.431 -2.020 0.933; C -2.645 -1.131 1.239; C -1.596 -2.652 -0.457; C -0.113 -1.193 1.007; H -1.232 -2.716 2.998; H -2.260 -3.752 1.974; H -0.487 -3.798 1.792; H -2.784 -0.351 0.474; H -2.536 -0.629 2.214; H -3.565 -1.737 1.269; H -1.725 -1.888 -1.240; H -2.484 -3.305 -0.478; H -0.718 -3.262 -0.725; H -0.013 -0.798 2.032; H 0.733 -1.880 0.833; Cl 0.709 -0.204 -1.592; Cl -0.549 1.613 0.421", "run_times": ["ωB97X-D3(BJ) relaxations of a neutral species, with its vibrations, and its single points in four functionals and with spin–orbit coupling, and its ions at that structure, its Hartree–Fock orbitals and its dipole in small fields, in PySCF (19 atoms): 728 s on 8 vCPUs (AMD EPYC).", "ωB97X-D3(BJ) single points of a neutral and its cation, with the neutral's Hartree–Fock orbitals and G0W0 levels, in PySCF (19 atoms): 136 s on 8 vCPUs (Intel Xeon)."]}